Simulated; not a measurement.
{"formula": "Mo2Ru3Ga", "space_group": "P4/mmm", "property": "Bader charges", "method": {"name": "r²SCAN, with Bader's analysis of the density", "program": "our DFT code", "known_error": "In our tests on over 100 crystals, our DFT code's and VASP's mean charges of an element differed by 0.01 e in the median, and by about 0.3 e at most, in perchlorates, where our DFT code's match a calculation with all the electrons."}, "notes": ["A Bader charge is not an oxidation state: in a salt it's usually smaller, and in an alloy it also counts how the atoms share the space.", "Our own script averages the atoms' charges, and gives any maximum of the density on a bond between two like atoms of a non-metal or metalloid to those atoms.", "Electrons between the atoms, as in an electride, count as an atom's unless the density has a maximum there."], "values": {"mean_charges_e": {"Mo": 0.68, "Ru": -0.61, "Ga": 0.47}, "mean_basin_volumes_Å3": {"Mo": 13.5, "Ru": 15.9, "Ga": 10.9}}, "structure": {"cell": {"a": 2.887, "c": 10.241}, "sites": [["Mo", "2g", 0, 0, 0.1771], ["Ru", "1c", 0.5, 0.5, 0], ["Ru", "2h", 0.5, 0.5, 0.3439], ["Ga", "1b", 0, 0, 0.5]], "relaxed_in": "r²SCAN", "starting_structure": "a calculated one from the Alexandria database"}, "ground_state": {"method": "r²SCAN", "program": "our DFT code", "energy_above_hull_meV_per_atom": 85, "magnetic_order": "none"}, "run_times": {"this_property": ["Our DFT code, r²SCAN single point with Bader charges (6 atoms, 1,014 k-points): 26 s on 4 vCPUs (Intel Xeon)."]}}